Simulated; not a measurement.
{"formula": "AlSb", "space_group": "F-43m", "property": "the gap in a hybrid whose share of exact exchange follows the crystal's screening", "method": {"name": "a dielectric-dependent hybrid, starting from the crystal as relaxed in r²SCAN+rVV10", "program": "dft", "run_in": "DD-r²SCANH with spin–orbit coupling", "in_general": "DD-r²SCANH is r²SCAN with a share 1/ε∞ of exact exchange at every range. Elements beyond Ni bring spin–orbit coupling, except beside some lanthanides. Zero-point motion, narrowing wide gaps by up to 1 eV, is omitted. Allowing for both, over 39 solids (Riemelmoser et al., 2026, Nat. Commun. 17, 8323) its mean error was 0.1 eV for gaps under 4.5 eV and 0.4 above. HSE06 rivals it only below 2 eV. The DFT code gives the permittivity and the levels, and our own scripts find the band edges among them.", "caveats": ["This hybrid has no fitted number, but its authors chose r²SCAN as its base by agreement with measured band gaps, and this crystal may have been among those compared."]}, "notes": ["That share is the inverse of the electronic permittivity, which by perturbation theory in r²SCAN is 10.2."], "structure": {"cell": {"a": 6.159}, "sites": [["Al", "4a", 0, 0, 0], ["Sb", "4c", 0.25, 0.25, 0.25]], "relaxed_in": "r²SCAN+rVV10", "starting_structure": "a measured one from the Crystallography Open Database"}, "values": {"band_gap_by_DD-r²SCANH_in_eV": 1.68, "excess_of_the_least_direct_gap_over_the_band_gap_by_DD-r²SCANH_in_eV": 0.65, "electronic_permittivity_by_r²SCAN": 10.15}, "notes_on_the_results": {"notes": ["The DFT code calculated the crystal as relaxed in r²SCAN+rVV10, with no atom moved, in the dielectric-dependent hybrid DD-r²SCANH, which here is r²SCAN with 9.9% exact exchange at every range.", "Band gap in DD-r²SCANH, with spin–orbit coupling: 1.68 eV, indirect, from Γ to a point near k = (0.89, 0, 0). The least direct gap is 2.33 eV, at Γ. Without the coupling the band gap is 1.90 eV. Here k is in the reciprocal axes of the conventional cell."]}, "run_times": {"this_calculation": ["r²SCAN DFPT permittivity and Born charges with their ground state (2 atoms, 6×6×6 k-mesh, 8×8×8 k-mesh for the field's response in a reduced basis): 19 s on 4 vCPUs (Intel Xeon).", "r²SCAN-based global hybrid single point with band energies (2 atoms, 6×6×6 k-mesh, bands at 3 k-points): 9 s on 16 vCPUs (Intel Xeon).", "r²SCAN+SOC single point with band energies (2 atoms, 5×5×5 k-mesh, with a search for the band edges over many further k-points): 8 s on 4 vCPUs (Intel Xeon).", "r²SCAN-based global hybrid+SOC single point with band energies (2 atoms, 6×6×6 k-mesh, bands at 1 k-point): 54 s on 16 vCPUs (Intel Xeon).", "Together these used 19 vCPU-minutes."]}}